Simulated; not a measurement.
{"formula": "SnSiP3", "space_group": "Pnma", "property": "Seebeck coefficient against doping and temperature", "of": {"carriers": "holes"}, "method": {"name": "Boltzmann equation at a constant relaxation time, on r²SCAN's bands with spin–orbit coupling", "program": "The DFT code and BoltzTraP2 26.3.1", "known_error": "In our tests on six undoped semimetals at 300 K, it had the wrong sign in four, and missed the measured coefficients by 9 to 177 μV/K. In later tests with the DFT code on ScAs and WSi₂, whose bands overlap by over 1 eV, it had the right signs, and missed their small coefficients by up to 7 μV/K. Our only test on a doped crystal whose bands overlap by over 0.1 eV in r²SCAN was Cu₃SbSe₄, which is really a semiconductor, and there it missed measured coefficients by up to 340 μV/K. Our checks add no k-points between the lines that a note describes, so a value can occasionally be off by several times what they show, above all where many bands cross near an edge, as in a supercell."}, "notes": ["Each mass is that of one parabolic band with as many holes and the same conductivity or Seebeck coefficient. Those are of the holes alone, and count the undoped crystal's own among them.", "The values without an axis are for grains of all orientations side by side.", "While one sign of carrier conducts, the coefficient depends on how the relaxation time changes with energy, and not on its length. The second set of values has scattering in proportion to the density of states, which in doped crystals missed measurements by more, nearly always falling short, and sometimes had the wrong sign. Among undoped semimetals it had the measured sign in CoSi, NbP, NbAs, TaAs and ScAs, but on r²SCAN's bands not in Fe₂VAl.", "Doping only moves the Fermi level in the static crystal's bands, which is crude at 10²¹ per cm³. Phonon drag and polarons are left out, and whether the crystal can be so doped or so heated isn't calculated."], "caution": "Some of these results are doubtful; see the notes after them.", "structure": {"cell": {"a": 6.314, "b": 10.292, "c": 6.547}, "sites": [["Sn", "4a", 0, 0, 0], ["Si", "4c", 0.0198, 0.25, 0.416], ["P", "4c", 0.3832, 0.25, 0.4029], ["P", "8d", 0.0881, 0.5707, 0.4115]], "relaxed_in": "r²SCAN", "starting_structure": "a calculated one from the Alexandria database"}, "values": {"net_doping_per_cm3": [1e+18, 1e+19, 1e+20, 1e+21], "seebeck_coefficient_microvolt_per_K": {"300 K": [-1, -1, -1, -2], "600 K": [-2, -2, -2, -4], "900 K": [-3, -3, -4, -6]}, "seebeck_coefficient_with_scattering_by_density_of_states_microvolt_per_K": {"300 K": [-16, -16, -14, 4], "600 K": [-15, -15, -14, 0], "900 K": [-14, -14, -13, -4]}, "seebeck_coefficient_by_axis_microvolt_per_K": {"a": {"300 K": [8, 8, 8, 6], "600 K": [13, 13, 13, 11], "900 K": [16, 16, 16, 13]}, "b": {"300 K": [-7, -7, -7, -8], "600 K": [-13, -13, -13, -15], "900 K": [-18, -18, -18, -21]}, "c": {"300 K": [-6, -6, -6, -11], "600 K": [-13, -13, -13, -17], "900 K": [-17, -17, -18, -22]}}, "conductivity_over_relaxation_time_1e18_per_ohm_m_s": {"300 K": [190, 190, 190, 190], "600 K": [190, 190, 190, 190], "900 K": [190, 190, 190, 180]}, "conductivity_over_relaxation_time_by_axis_1e18_per_ohm_m_s": {"a": {"300 K": [240, 240, 240, 260], "600 K": [240, 240, 240, 260], "900 K": [240, 240, 240, 250]}, "b": {"300 K": [190, 190, 190, 180], "600 K": [190, 190, 190, 180], "900 K": [190, 190, 190, 180]}, "c": {"300 K": [140, 140, 140, 130], "600 K": [140, 140, 140, 130], "900 K": [140, 140, 140, 130]}}, "undoped_seebeck_coefficient_microvolt_per_K": {"300 K": -1, "600 K": -2, "900 K": -3}, "undoped_seebeck_coefficient_with_scattering_by_density_of_states_microvolt_per_K": {"300 K": -16, "600 K": -15, "900 K": -14}, "undoped_seebeck_coefficient_by_axis_microvolt_per_K": {"a": {"300 K": 8, "600 K": 13, "900 K": 16}, "b": {"300 K": -7, "600 K": -13, "900 K": -18}, "c": {"300 K": -6, "600 K": -13, "900 K": -17}}, "undoped_conductivity_over_relaxation_time_1e18_per_ohm_m_s": {"300 K": 190, "600 K": 190, "900 K": 190}, "undoped_conductivity_over_relaxation_time_by_axis_1e18_per_ohm_m_s": {"a": {"300 K": 240, "600 K": 240, "900 K": 240}, "b": {"300 K": 190, "600 K": 190, "900 K": 190}, "c": {"300 K": 140, "600 K": 140, "900 K": 140}}, "undoped_carriers_of_each_sign_per_cm3": {"300 K": 1.9e+21, "600 K": 1.9e+21, "900 K": 1.9e+21}, "fermi_level_below_the_valence_band_top_eV": {"300 K": [0.65, 0.65, 0.65, 0.72], "600 K": [0.64, 0.64, 0.65, 0.73], "900 K": [0.64, 0.64, 0.65, 0.73]}, "conductivity_mass_in_electron_masses": {"300 K": [0.65, 0.65, 0.66, 0.76], "600 K": [0.66, 0.67, 0.67, 0.77], "900 K": [0.68, 0.69, 0.69, 0.78]}, "seebeck_mass_in_electron_masses": {"300 K": [0.69, 0.69, 0.7, 0.63], "600 K": [0.65, 0.65, 0.65, 0.65], "900 K": [0.65, 0.65, 0.65, 0.62]}, "overlap_of_these_bands_eV": 1.45}, "ground_state": {"method": "r²SCAN", "program": "dft", "energy_above_hull_meV_per_atom": 32, "magnetic_order": "none"}, "notes_on_the_results": {"notes": ["The undoped crystal's own electrons and holes change the coefficient by 10 μV/K or more up to 10²¹ per cm³ at 300 K, up to 10²¹ at 600 K and up to 10²¹ at 900 K, and the second set's often at heavier doping and lower temperature too. Those values, of which some even have their sign reversed, hang on the overlap, and on giving electrons and holes the same relaxation time. r²SCAN can close a real gap. HSE06 gives these bands no gap.", "The bands have an overlap of 1.45 eV, against an overlap of 1.31 eV without spin–orbit coupling. A narrow gap or an overlap can change much with the method, and these results with it.", "Within 0.3 eV of their top, the valence bands have maxima at a point near k = (0.02, 0.44, 0) (2 valleys). Here k is in the reciprocal axes of the conventional cell. Valleys with a barrier of under 15 meV between them count as one. Where two bands cross, the interpolation can make the crossing look like a valley.", "The sums count the calculated bands' states within 1.2 eV of the band edges, with BoltzTraP2's limit on the Fermi function's argument (fd._FD_XMAX) set to 60. For the second set, our script finds the mean squared velocity at each energy in bins of 0.005 meV, on up to eight randomly shifted k-meshes.", "BoltzTraP2 interpolated the bands from 2,602 k-points that symmetry leaves distinct, and misses further points in and around the overlap by about 4 meV. The crystal's lattice planes lie up to 10.3 Å apart, so each k-point near a band edge was put on a line of 12 across the zone, at right angles to those planes. As a check, the sums were repeated with lines of half as many, and with a Fourier series that is smoother from one line to the next, and on a coarser mesh of the interpolated bands, each time with other random shifts. That changes the given tables of Seebeck coefficients and conductivities by 3% or less, with a coefficient's size taken as at least 86 μV/K and at most 500.", "If the real crystal has a gap, even HSE06 may leave it too narrow or closed, since the structure was relaxed without one, which can move the bonds that set it.", "The undoped values hang on the overlap, and the coefficient above all on the assumption that electrons and holes have the same relaxation time.", "No doping that was calculated gives the coefficient the carriers' own sign, so they have no power factor."]}, "run_times": {"this_property": ["r²SCAN+SOC single point with band energies, 4 runs (20 atoms, 120 k-points): from 30 s (bands at 24 k-points) to 1.9 min (bands at 247 k-points) on 16 vCPUs (AMD EPYC), summing to 5.6 min.", "r²SCAN+SOC single point with band energies, 8 runs (20 atoms, 120 k-points): from 2.5 min to 12 min (both of those: bands at 247 k-points) on 16 vCPUs (Intel Xeon), summing to 45 min.", "BoltzTraP2, band interpolation and Boltzmann transport, 4 runs (20 atoms, 17 bands): from 38 s to 93 s (both of those: 2,602 irreducible k-points) on 4 vCPUs, summing to 4.2 min.", "BoltzTraP2, band interpolation and search for valleys (20 atoms, 17 bands, 635 irreducible k-points): 7 s on 4 vCPUs (AMD EPYC).", "Together these used 14 vCPU-hours."]}}